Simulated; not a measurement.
{"formula": "Ho2Fe2Si2C", "space_group": "C2/m", "property": "orbital make-up of the electronic states", "method": {"name": "r²SCAN, with Löwdin's projections of the states", "program": "our DFT code", "known_error": "In our tests on 61 crystals, our DFT code and VASP agreed within 0.05 eV on a centre and 1 point on a share nine times in ten, but another choice of orbitals often changes a share by 10 to 60% of itself, and typically moves a centre by 0.1 eV, or by 0.3 for an early metal's d and 0.7 for a metal's p."}, "notes": ["Our DFT code projects the states on free atoms' orbitals, made orthogonal by Löwdin's method, and our own script averages over energy, so counts and shares are approximate.", "A shell's centre is the mean energy of the middle 80% of its filled states, over all its element's atoms, and its marks are the means around their 10% and 90% points. Its count includes its share of the bonds, so a formally empty shell has one too.", "Energies are from the Fermi level, and states are counted down to −12 eV, or −17 for Ho 5d, Si 3p and C 2p. A shell may have gaps between its marks, so its centre is a mean and needn't be a level. Weight in a distant band can pull a mark far out, and the centre too.", "Densities of states are of both spins, and are converged to about 5%, except beside narrow peaks and in dips. Those at the Fermi level are averaged over about 0.1 eV, so beside a steep edge they take in its tail.", "The rest of the states lies in shells that aren't named, such as most elements' outer s, or in no orbital, as between the atoms. Most metals' empty p shells aren't projected on, so their neighbours' counts and shares take in part of that weight.", "The d shell of Ho is wide enough to take in part of the neighbours' states, so its weight in the filled states and at the Fermi level can be too high.", "The remaining notes are on the crystal's structure and ground state.", "Ho is calculated as trivalent, with its 4f electrons held in the core, so their moment and levels are left out. Its PAW file is pslibrary's, regenerated with an added f projector that was set by agreement with VASP.", "r²SCAN can give a metal moments that are too large, or that the real one lacks, and can choose the wrong order."], "caution": "The crystal's structure or ground state is in some doubt; see the notes after the results.", "values": {"filled_shells": {"Ho 5d": {"electrons_per_atom": 2.2, "centre_eV": null, "lower_mark_eV": null, "upper_mark_eV": -0.5}, "Fe 3d": {"electrons_per_atom": 6.9, "centre_eV": -2.37, "lower_mark_eV": -4.5, "upper_mark_eV": -0.7}, "Si 3p": {"electrons_per_atom": 3.0, "centre_eV": -3.21, "lower_mark_eV": -5.7, "upper_mark_eV": -1.3}, "C 2p": {"electrons_per_atom": 3.2, "centre_eV": -3.81, "lower_mark_eV": -5.1, "upper_mark_eV": -1.6}}, "states_at_the_fermi_level_per_eV_per_atom": 0.34, "mean_states_per_eV_per_atom_in_ranges_from_the_fermi_level": {"−1.5 to 0 eV": 0.69, "−0.3 to 0 eV": 0.41, "0 to 0.3 eV": 0.34, "0 to 1.5 eV": 0.49}, "shares_at_the_fermi_level_percent": {"Fe 3d": 48, "Ho 5d": 27, "Si 3p": 12, "C 2p": 4, "the rest": 9}, "states_at_the_fermi_level_per_eV_per_atom_of_its_element": {"Ho 5d": 0.32, "Fe 3d": 0.56, "Si 3p": 0.14, "C 2p": 0.089}}, "structure": {"cell": {"a": 10.629, "b": 3.913, "c": 6.749, "beta": 130.01}, "sites": [["Ho", "4i", 0.4415, 0, 0.7079], ["Fe", "4i", 0.2015, 0, 0.0987], ["Si", "4i", 0.158, 0, 0.7114], ["C", "2a", 0, 0, 0]], "relaxed_in": "r²SCAN", "starting_structure": "a calculated one from the Open Quantum Materials Database"}, "ground_state": {"method": "r²SCAN", "program": "our DFT code", "energy_above_hull_meV_per_atom": 0, "magnetic_order_without_4f_moments": "antiferromagnetic"}, "notes_on_the_results": {"notes": ["Part of Ho 5d lies far down, among the s bands, which pull its lower mark down to −8.6 eV, and can pull its centre too, which comes out at −3.00 eV, so neither is given as a value.", "Within 1.5 eV of the Fermi level the density of states, per eV and atom and averaged over about 0.1 eV, is highest (1.00) at −1.25 eV. Within 1.5 eV of the Fermi level it is lowest (0.31) at +0.05 eV.", "The remaining notes are on the crystal's structure and ground state.", "In its magnetic order, a distortion shifts atoms by up to 0.01 Å, which is averaged out in the structure that is given."]}, "run_times": {"this_property": ["Our DFT code, r²SCAN single point with density of states (14 atoms, 245 k-points, 1,690-point k-mesh for the density of states, spin-polarised): 3.2 min on 16 vCPUs (AMD EPYC)."]}}